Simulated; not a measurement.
{"material": "amorphous Si₉₃Zr₇ oxide", "family": "silicate glasses and oxynitrides", "design": {"base": "Si", "second": "Zr", "second_percent": 7, "third": null, "third_percent": 0, "fourth": null, "fourth_percent": 0, "nitrogen": 0}, "nominal_atomic_percent": {"O": 66.67, "Si": 31.0, "Zr": 2.33}, "method": "The learned potential PET-MAD-S 1.6 cooled 6 melts of about 100 atoms (starting temperature 4400 to 4500 K) at 96 to 99 K/ps, with its pressure corrected to DFT's, to 45% of their starting temperature, and then to 300 K in a few ps. r²SCAN+rVV10 then relaxed each glass's atoms and volume at 0 K. Springs kept the hot anions from pairing. So fast a quench leaves more disorder than a real glass has, and the composition may really crystallise or unmix. VASP then calculated the cells in r²SCAN+rVV10 at one k-point, without spin. A cell counts as relaxed if no force is over 0.15 eV/Å. A learned potential proposes how the ions follow a strain or a field, and directions in which it slides are pinned. That can leave one cell's modulus a fifth too high. The moduli are Voigt's averages, an upper bound. Neighbours are counted within 1.32 times the cation's usual distance to its three nearest anions, and their means are over the cations. The mean bond length averages each kind of bond's median. The formation energy is from the elements' crystals and molecules, whose runs had their own cutoff and k-meshes, with no correction. The electrons' responses are plain r²SCAN's. The spectrum is of independent electrons on a finer mesh, with the empty bands raised by HSE06's shift. Tauc's line is fitted where α is 30,000 to 100,000 per cm, and no gap is given where it ends well below the cells' lowest transitions. The index is at 633 nm, from ε∞ in a finite field, with that spectrum's dispersion.", "check_against_measurements": {"summary": "Against measurements on dense films and bulk glasses of oxides and oxynitrides, this method's mean error, and its root-mean-square error in a change, were: density 1% low and 5% (45 cases); Young's modulus 18% low and 21% (29 cases); index 1% high and 3% (34 cases); dielectric constant κ 3% low and 37% (76 cases); Tauc gap 13% low and 23% (31 cases, and 1 with no value). Over amorphous materials of all sorts, they were 1% high and 2% for 50 bond lengths, and 1% high and 13% for 53 coordination numbers. No formation energy or thermal conductivity was compared.", "properties": {"density": {"bar": "met", "least_change_taken_as_resolved": "12%"}, "Young's modulus": {"bar": "missed, with an error in a change of 21% (23% among films), against a bar of 11% and 64% for predicting no change", "least_change_taken_as_resolved": "26%"}, "refractive index": {"bar": "missed, with an error in a change of 4.1% among films, against a bar of 3.5% and 19% for predicting no change", "least_change_taken_as_resolved": "7%"}, "dielectric constant κ": {"bar": "missed, with an error in a change of 37% (45% among films), against a bar of 15% and 90% for predicting no change", "least_change_taken_as_resolved": "57%"}, "Tauc gap": {"bar": "missed, with an error in a change of 23%, against a bar of 9% and 39% for predicting no change", "least_change_taken_as_resolved": "26%"}, "mean bond length": {"bar": "missed, with an error in a change of 2.7% among films, against a bar of 2% and 22% for predicting no change", "least_change_taken_as_resolved": "4%"}, "mean coordination number": {"bar": "missed, with an error in a change of 13% (15% among films), against a bar of 10% and 69% for predicting no change", "least_change_taken_as_resolved": "17%"}}}, "density_g_per_cm3": {"mean": 2.414, "standard_error": 0.05, "cells": 6}, "youngs_modulus_gpa": {"mean": 66.239, "standard_error": 3.345, "cells": 6}, "refractive_index": {"mean": 1.502, "standard_error": 0.014, "cells": 4}, "static_dielectric_constant": {"mean": 4.256, "standard_error": 0.185, "cells": 4}, "tauc_gap_ev": {"mean": 5.841, "standard_error": 0.166, "cells": 4}, "mean_coordination": {"mean": 4.065, "standard_error": 0.016, "cells": 6}, "mean_bond_length_angstrom": {"mean": 1.652, "standard_error": 0.004, "cells": 6}, "formation_energy_ev_per_atom": {"mean": -2.996, "standard_error": 0.007, "cells": 6}, "reuss_lower_bound_on_youngs_modulus_gpa": 59.666, "neighbours": {"O": {"Si": {"number": 1.862, "median_distance_angstrom": 1.62}, "Zr": {"number": 0.17, "median_distance_angstrom": 2.005}}, "Si": {"O": {"number": 4.005, "median_distance_angstrom": 1.62}}, "Zr": {"O": {"number": 4.857, "median_distance_angstrom": 2.005}}}, "spectrum": {"note": "Near and below the gap it includes the defect states that so fast a quench leaves.", "photon_energy_ev": [4.8, 5.3, 5.8, 6.3, 6.8, 7.3, 7.8, 8.3, 8.8], "epsilon_2": [0.0, 0.0, 0.003, 0.007, 0.124, 0.271, 0.377, 0.479, 0.554]}, "notes_on_the_results": {"remarks": ["HSE06's highest filled and lowest empty levels at Γ, which may be a defect's, lie 5.68, 6.45, 5.62, 6.98 eV apart in the cells. It puts the six levels on each side of the gap 1.21 eV further apart, on average, than r²SCAN does.", "Tauc's line is fitted to the cells' mean r²SCAN spectrum of independent electrons, raised by that much, where α is 30,000 to 100,000 cm⁻¹. α first reaches 10,000 cm⁻¹ at 6.45 eV and 100,000 cm⁻¹ at 7.95 eV.", "The cells' own indices are 1.516, 1.526, 1.506, 1.461, and those cells' mean density is 2.395 g/cm³."]}, "run_times": ["melt and quench on the learned potential PET-MAD-S 1.6, 4 runs (99 atoms): 3,084 to 6,735 s each on 4 vCPUs (AMD EPYC, Intel Xeon).", "r²SCAN+rVV10 relaxation in VASP, 6 runs (99 to 102 atoms): 263 to 1,087 s each on 16 vCPUs (AMD EPYC, Intel Xeon).", "r²SCAN response to a field in VASP, 4 runs (99 to 102 atoms): 866 to 1,600 s each on 16 vCPUs (AMD EPYC, Intel Xeon).", "r²SCAN response to a field in VASP (again, by damped steps, as the Born charges had missed their sum rule), 3 runs (99 to 102 atoms): 1,029 to 1,509 s each on 16 vCPUs (AMD EPYC, Intel Xeon).", "r²SCAN+rVV10 force constants in VASP, 4 runs (99 to 102 atoms): 433 to 646 s each on 16 vCPUs (AMD EPYC, Intel Xeon).", "r²SCAN+rVV10 elastic constants in VASP, 6 runs (99 to 102 atoms): 667 to 1,423 s each on 16 vCPUs (AMD EPYC, Intel Xeon).", "HSE06 levels in VASP, 4 runs (99 to 102 atoms): 161 to 194 s each on 16 vCPUs (AMD EPYC, Intel Xeon).", "r²SCAN optical spectrum in VASP, 4 runs (99 to 102 atoms): 420 to 1,074 s each on 16 vCPUs (AMD EPYC, Intel Xeon).", "melt and quench on the learned potential PET-MAD-S 1.6 (with VASP's single points, to correct its pressure), 2 runs (102 atoms): 6,903 to 7,584 s each on 4 vCPUs (AMD EPYC)."]}